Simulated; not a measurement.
{"material": "amorphous SiO₂/largely crystalline HfO₂ with an oxide layer of 50% Yb and 50% Zr, at 3.6×10¹⁴ cations/cm²", "family": "thinner and thicker dipole layers between amorphous silica and largely crystalline hafnia", "design": {"dopant": "Zr", "codopant": "Yb", "share": 50, "cations": 4}, "added_cations_1e14_per_cm2": {"Yb": 1.81, "Zr": 1.81}, "method": "Learned potentials made this structure. NEP89 quenched the two films, and PET-MAD relaxed them, and then, with every mass set to 25 u, melted the middle of the stack at 5000 K, held it at 3200 K for 4.5 ps, cooled it to 1400 K in 9 ps and then to 100 K, and relaxed it. r²SCAN in VASP at 420 eV (PAW, Γ point, dipole correction) then relaxed it for up to 12 steps, towards 0.12 eV/Å. Atoms tagged 0 stayed where the potentials put them, and those tagged 2 moved as one body. A threshold shift is the vacuum step of a blank, which is the same stack with a layer of HfO₂, less this stack's. The learned potential is poor for open 4f shells, so it melted Lu in place of Yb, and only the DFT relaxation tells the two apart. There Yb is trivalent, with its 4f electrons held in the core, so their levels are left out of the gap. Our DFT code has no PAW file of Eu, Gd or Yb with 4f in the core, so VASP calculated these cells. The undoped ones are our DFT code's. The blank's layer has as many cations as this one. What HSE06 adds to the blank is taken from a blank with eight. No cell was tested for whether bonds still join the silica to the hafnia.", "check_against_measurements": "At this dose the method failed its check. With La, Al and Y, mean shifts from the blank were 0.165 V off, where predicting no shift gives 0.166, though the three came out in the measured order. From the stack with no layer, which wasn't the check's zero, they were 0.05 V off. The measured values were interpolated or scaled from other doses, and the other elements and quantities are unchecked at this one. No measured shift was compared for Yb. No measured shift was compared for Zr.", "limits": "There is no silicon channel, gate metal or fixed charge, and the layer was put at the interface by hand. The potentials have no explicit long-range electrostatics. PET-MAD's energies favour large dipoles more than r²SCAN's do, so it probably exaggerates differences between layers. The slab's free faces can set its gap. The melt's height is fixed by an assumed volume for each oxide, which the added thickness mostly repeats.", "note": "This is one small glass. Its step scatters from glass to glass by 0.6 to 1.2 V, depending on the layer, so only the mean of many is a prediction. A state's shares are of its weight inside VASP's PAW spheres, and another division would give other shares.", "zero_of_the_shifts": "The blank only adds HfO₂ to HfO₂, which should shift nothing, yet its vacuum step lies 0.21 ± 0.05 V from that of the stack with no layer, for an unknown cause. So the zero of these shifts is unsure by about that much, and those from the blank were mostly more negative than the measured ones. This layer's mean shift is negative from the blank and positive from the stack with no layer, so the calculation doesn't show which way it moves a threshold.", "threshold_shift_of_all_cells_V": {"mean": -0.121, "standard_error": 0.069, "cells": 128, "mean_from_the_stack_with_no_layer": 0.092}, "r2SCAN": {"vacuum_step_hafnia_less_silica_eV": -0.911, "slab_gap_eV": 4.407, "highest_filled_state_shares": {"Si": 0.0, "O": 0.92, "Hf": 0.08, "Zr": 0.0, "Yb": 0.0}, "lowest_empty_state_shares": {"Si": 0.0, "O": 0.13, "Hf": 0.47, "Zr": 0.25, "Yb": 0.15}, "threshold_shift_V": -0.69, "largest_force_left_eV_per_angstrom": 0.09, "dopants": {"Yb": {"effective_coordination_number": 4.51, "oxygen_bond_angstrom": 2.174, "share_of_its_oxygens_on_Si": 0.82, "share_of_its_oxygens_on_Hf": 0.18}, "Zr": {"effective_coordination_number": 6.11, "oxygen_bond_angstrom": 2.114, "share_of_its_oxygens_on_Si": 0.38, "share_of_its_oxygens_on_Hf": 0.69}}, "Si_O_Si_bridges": 41, "oxygens_on_one_Si": 14, "O_O_bonds": 0}, "structure_from_the_learned_potentials": {"cell_angstrom": [10.5, 10.5, 28.0], "elements": "Si Si O O Si O O Si O Si Si Si O O O O Si Si O O O O Si O O O O O Si O Si O O O O O Si O Si O Si O O O O O O O O O Si O Si Si Si Si O Si O O O O O Si Si O O O O O O Si O O O O O O Hf O O O O O Hf O O Hf O Hf O O Hf O O O Hf Hf O Hf Hf O O Hf O O O O Hf Hf O Hf Hf Hf O O O O Hf O O O O O O O Hf O Hf Hf O O Hf O O O O Hf Hf Hf O Hf O O O Zr O Zr O O Yb Yb O O O", "tags": "10011110111001011101001010100101101010011100011111101000111000010011101011221221211222222111112112122221121222212121111222111111212221212121112211111111111", "positions_angstrom": [[5.979, 6.08, 14.376], [10.06, 7.42, 6.342], [2.42, 7.739, 7.481], [3.656, 8.079, 9.823], [2.032, 4.418, 13.119], [10.015, 5.182, 11.281], [6.878, 3.529, 10.849], [6.4, 3.985, 6.889], [5.348, 9.984, 10.238], [2.941, 0.558, 11.968], [7.939, 8.541, 15.112], [7.18, 6.887, 6.036], [9.618, 8.591, 7.394], [3.572, 9.538, 12.018], [2.889, 2.609, 8.405], [0.736, 9.672, 10.124], [0.079, 3.714, 10.992], [6.575, 4.46, 9.614], [6.654, 5.325, 5.946], [7.803, 1.748, 13.19], [2.307, 5.9, 5.685], [6.117, 7.909, 5.306], [6.743, 6.67, 11.589], [0.992, 3.598, 6.879], [4.714, 4.191, 9.835], [8.722, 7.001, 5.477], [5.0, 0.761, 18.955], [6.251, 1.048, 8.453], [8.091, 9.01, 7.759], [8.175, 7.185, 12.034], [3.432, 8.661, 8.331], [1.286, 3.437, 12.093], [3.028, 1.894, 16.922], [0.709, 1.144, 8.326], [5.583, 7.801, 11.661], [4.889, 4.062, 7.458], [8.549, 1.395, 11.787], [2.571, 5.163, 8.159], [4.986, 8.916, 5.931], [9.442, 0.04, 11.933], [1.657, 0.233, 9.3], [1.779, 4.305, 14.789], [0.806, 8.001, 5.438], [0.138, 6.085, 7.103], [6.625, 2.439, 6.308], [9.602, 0.7, 14.831], [7.349, 1.014, 10.81], [9.511, 2.539, 11.246], [0.311, 8.41, 12.482], [6.7, 6.008, 10.098], [4.553, 8.804, 10.976], [2.778, 10.134, 8.324], [0.346, 9.794, 11.688], [1.266, 2.675, 8.214], [3.678, 4.028, 8.525], [6.469, 0.862, 6.828], [6.272, 5.623, 12.805], [8.034, 0.845, 14.546], [6.827, 7.336, 15.099], [7.447, 4.266, 8.088], [7.717, 10.283, 6.772], [4.834, 8.659, 7.537], [3.55, 8.438, 5.244], [6.702, 0.115, 9.691], [1.484, 5.181, 6.934], [7.299, 7.582, 7.522], [0.638, 3.5, 9.48], [7.788, 9.483, 9.263], [8.724, 3.585, 16.781], [5.354, 0.035, 5.903], [1.438, 0.176, 12.659], [2.321, 7.546, 5.866], [2.614, 9.564, 17.186], [8.02, 9.0, 16.721], [3.67, 4.329, 22.705], [6.115, 7.823, 22.753], [9.644, 5.091, 14.256], [6.434, 6.071, 20.94], [7.551, 0.823, 21.22], [6.234, 4.731, 15.194], [3.714, 6.068, 20.744], [7.816, 0.724, 18.784], [2.486, 7.767, 19.063], [8.968, 9.571, 20.744], [7.552, 4.322, 21.227], [8.922, 7.823, 22.701], [3.668, 0.824, 22.696], [2.303, 7.82, 21.222], [6.11, 0.819, 22.745], [10.457, 4.313, 15.88], [2.844, 6.394, 16.857], [10.32, 0.797, 18.806], [9.22, 9.568, 18.488], [7.944, 6.163, 17.241], [8.916, 0.825, 22.697], [10.459, 4.34, 19.03], [2.695, 6.339, 14.847], [10.216, 6.071, 22.33], [1.639, 7.95, 15.162], [2.303, 4.322, 21.227], [4.968, 9.569, 22.324], [6.433, 2.573, 20.938], [1.188, 9.572, 20.942], [6.869, 4.362, 17.068], [3.032, 4.295, 19.01], [6.114, 4.318, 22.756], [10.298, 7.836, 18.712], [8.962, 2.576, 20.744], [4.965, 6.07, 22.332], [2.3, 0.823, 21.225], [3.713, 2.579, 20.746], [9.357, 5.96, 18.66], [7.555, 7.821, 21.226], [3.853, 2.461, 18.574], [1.184, 6.07, 20.935], [0.159, 9.633, 16.837], [5.015, 7.811, 18.973], [7.759, 7.999, 19.111], [9.468, 2.746, 18.596], [8.92, 4.329, 22.702], [3.716, 9.569, 20.74], [1.183, 2.572, 20.935], [2.489, 0.838, 19.152], [5.474, 5.773, 17.645], [0.421, 2.558, 16.996], [3.62, 4.476, 12.986], [1.397, 0.827, 17.436], [5.516, 9.492, 17.174], [10.215, 9.57, 22.331], [3.778, 6.128, 18.64], [0.865, 7.819, 22.752], [0.859, 0.823, 22.754], [4.965, 2.572, 22.331], [5.681, 2.805, 17.65], [0.863, 4.319, 22.752], [7.828, 4.255, 19.074], [3.672, 7.822, 22.695], [3.973, 9.538, 18.65], [10.214, 2.572, 22.329], [6.51, 7.64, 17.604], [7.43, 9.821, 14.271], [6.372, 0.808, 17.441], [6.439, 9.57, 20.933], [8.962, 6.073, 20.744], [1.555, 6.005, 13.044], [9.9, 6.484, 12.837], [7.143, 1.463, 15.734], [1.324, 7.874, 17.289], [2.441, 1.02, 10.479], [9.345, 7.986, 14.586], [0.319, 9.514, 14.511], [5.136, 3.357, 12.096], [0.2, 5.975, 16.922], [3.972, 1.649, 12.473], [4.519, 6.75, 14.452]]}, "structure_after_r2SCAN": {"cell_angstrom": [10.5, 10.5, 28.0], "elements": "Si Si O O Si O O Si O Si Si Si O O O O Si Si O O O O Si O O O O O Si O Si O O O O O Si O Si O Si O O O O O O O O O Si O Si Si Si Si O Si O O O O O Si Si O O O O O O Si O O O O O O Hf O O O O O Hf O O Hf O Hf O O Hf O O O Hf Hf O Hf Hf O O Hf O O O O Hf Hf O Hf Hf Hf O O O O Hf O O O O O O O Hf O Hf Hf O O Hf O O O O Hf Hf Hf O Hf O O O Zr O Zr O O Yb Yb O O O", "tags": "10011110111001011101001010100101101010011100011111101000111000010011101011221221211222222111112112122221121222212121111222111111212221212121112211111111111", "positions_angstrom": [[5.946, 6.005, 14.349], [10.06, 7.42, 6.342], [2.42, 7.739, 7.481], [3.632, 8.051, 9.816], [2.003, 4.317, 13.11], [9.981, 5.13, 11.264], [6.87, 3.489, 10.831], [6.4, 3.985, 6.889], [5.309, 9.943, 10.174], [2.93, 0.528, 11.97], [7.926, 8.46, 15.078], [7.18, 6.887, 6.036], [9.618, 8.591, 7.394], [3.584, 9.52, 12.016], [2.889, 2.609, 8.405], [0.736, 9.648, 10.103], [0.039, 3.661, 10.98], [6.559, 4.437, 9.612], [6.654, 5.325, 5.946], [7.845, 1.716, 13.217], [2.307, 5.9, 5.685], [6.117, 7.909, 5.306], [6.729, 6.643, 11.578], [0.992, 3.598, 6.879], [4.72, 4.191, 9.824], [8.722, 7.001, 5.477], [4.926, 0.646, 18.89], [6.251, 1.048, 8.453], [8.091, 9.01, 7.759], [8.162, 7.126, 12.051], [3.432, 8.661, 8.331], [1.223, 3.351, 12.097], [2.965, 1.76, 16.85], [0.709, 1.144, 8.326], [5.59, 7.794, 11.647], [4.889, 4.062, 7.458], [8.525, 1.351, 11.783], [2.571, 5.163, 8.159], [4.986, 8.916, 5.931], [9.43, 0.001, 11.893], [1.651, 0.225, 9.296], [1.747, 4.202, 14.775], [0.806, 8.001, 5.438], [0.138, 6.085, 7.103], [6.625, 2.439, 6.308], [9.638, 0.61, 14.816], [7.265, 0.957, 10.88], [9.459, 2.485, 11.175], [0.305, 8.36, 12.457], [6.693, 5.986, 10.088], [4.541, 8.774, 10.961], [2.778, 10.134, 8.324], [0.332, 9.748, 11.666], [1.266, 2.675, 8.214], [3.678, 4.028, 8.525], [6.469, 0.862, 6.828], [6.216, 5.581, 12.765], [8.066, 0.774, 14.551], [6.806, 7.261, 15.037], [7.447, 4.266, 8.088], [7.717, 10.283, 6.772], [4.834, 8.659, 7.537], [3.55, 8.438, 5.244], [6.674, 0.101, 9.694], [1.484, 5.181, 6.934], [7.299, 7.582, 7.522], [0.64, 3.489, 9.482], [7.786, 9.497, 9.257], [8.69, 3.504, 16.732], [5.354, 0.035, 5.903], [1.426, 0.129, 12.64], [2.321, 7.546, 5.866], [2.556, 9.443, 17.147], [7.978, 8.881, 16.692], [3.614, 4.196, 22.628], [6.059, 7.69, 22.675], [9.642, 5.018, 14.232], [6.379, 5.938, 20.863], [7.496, 0.69, 21.143], [6.216, 4.639, 15.138], [3.658, 5.935, 20.667], [7.742, 0.577, 18.748], [2.441, 7.627, 19.006], [8.913, 9.438, 20.666], [7.497, 4.19, 21.149], [8.867, 7.691, 22.624], [3.613, 0.691, 22.618], [2.248, 7.688, 21.145], [6.054, 0.686, 22.668], [10.416, 4.197, 15.855], [2.783, 6.248, 16.82], [10.25, 0.677, 18.746], [9.17, 9.445, 18.444], [7.876, 6.046, 17.189], [8.861, 0.692, 22.62], [10.379, 4.232, 19.002], [2.661, 6.224, 14.829], [10.161, 5.938, 22.252], [1.601, 7.817, 15.136], [2.248, 4.19, 21.149], [4.912, 9.436, 22.247], [6.378, 2.44, 20.861], [1.133, 9.439, 20.865], [6.819, 4.24, 17.027], [2.984, 4.167, 18.945], [6.058, 4.185, 22.679], [10.235, 7.713, 18.668], [8.906, 2.444, 20.667], [4.91, 5.937, 22.255], [2.244, 0.69, 21.148], [3.657, 2.446, 20.669], [9.291, 5.85, 18.599], [7.499, 7.688, 21.149], [3.785, 2.339, 18.498], [1.129, 5.938, 20.858], [0.108, 9.505, 16.806], [4.955, 7.681, 18.898], [7.704, 7.859, 19.053], [9.421, 2.637, 18.547], [8.865, 4.196, 22.625], [3.661, 9.436, 20.663], [1.128, 2.439, 20.858], [2.424, 0.734, 19.088], [5.427, 5.645, 17.585], [0.386, 2.466, 16.989], [3.594, 4.374, 12.975], [1.334, 0.707, 17.398], [5.475, 9.378, 17.141], [10.16, 9.438, 22.254], [3.737, 5.994, 18.581], [0.809, 7.686, 22.675], [0.804, 0.69, 22.676], [4.91, 2.439, 22.254], [5.616, 2.689, 17.594], [0.808, 4.186, 22.675], [7.759, 4.123, 19.001], [3.617, 7.689, 22.617], [3.927, 9.412, 18.586], [10.159, 2.439, 22.252], [6.457, 7.522, 17.558], [7.444, 9.762, 14.244], [6.308, 0.698, 17.414], [6.384, 9.437, 20.855], [8.907, 5.94, 20.666], [1.539, 5.909, 13.021], [9.899, 6.416, 12.83], [7.176, 1.363, 15.754], [1.266, 7.74, 17.262], [2.442, 0.996, 10.479], [9.342, 7.917, 14.563], [0.349, 9.413, 14.492], [5.175, 3.304, 12.141], [0.139, 5.848, 16.898], [3.949, 1.623, 12.497], [4.483, 6.659, 14.465]]}, "run_times": ["melt and quench of 2 cells with the learned potential PET-MAD, 64 runs (155 atoms): 2,494 to 3,785 s each on 4 vCPUs (AMD EPYC, Intel Xeon).", "r²SCAN relaxation in VASP, 128 runs (155 atoms): 905 to 5,719 s each on 16 vCPUs (AMD EPYC, Intel Xeon).", "HSE06 single point in VASP, 4 runs (155 atoms): 1,157 to 1,692 s each on 16 vCPUs (AMD EPYC, Intel Xeon)."]}